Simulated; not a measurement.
{"formula": "Li2B4O7", "space_group": "I4_1cd", "property": "relaxed structure and ground state", "method": {"name": "revPBE", "program": "dft", "in_general": "The crystal is relaxed with density functional theory in a plane-wave PAW code, using revPBE, a GGA functional, with spin. DFT starts from a learned potential's guess (PET-MAD or PET-OMat) where that lies near the starting structure, and from the starting structure too where the guess goes far. A few collinear magnetic orders are tried wherever a moment survives, and the relaxation keeps the starting symmetry unless such an order lowers it. All this is at 0 K, for perfectly ordered crystals, without zero-point energy, spin–orbit coupling, a Hubbard U or long-range dispersion forces."}, "values": {"volume_Å3_per_atom": 10.03, "density_g_per_cm3": 2.15, "formation_energy_eV_per_atom": -2.304, "band_gap_eV": 5.69, "least_direct_gap_eV": 5.72, "magnetic_order": "none"}, "structure": {"cell": {"a": 9.649, "c": 11.207}, "sites": [["Li", "16b", 0.1753, 0.1883, 0], ["B", "16b", 0.0425, 0.1143, 0.7568], ["B", "16b", 0.0727, 0.3305, 0.6227], ["O", "8a", 0, 0, 0.1833], ["O", "16b", 0.0682, 0.3483, 0.1012], ["O", "16b", 0.0806, 0.1712, 0.3247], ["O", "16b", 0.1191, 0.2238, 0.6931]], "relaxed_in": "revPBE", "starting_structure": "a measured one from the Crystallography Open Database", "before_relaxation": {"space_group": "I4_1cd", "cell": {"a": 9.479, "c": 10.29}, "sites": [["Li", "16b", 0.1497, 0.1651, 0], ["B", "16b", 0.0537, 0.1125, 0.7316], ["B", "16b", 0.0861, 0.3319, 0.5999], ["O", "8a", 0, 0, 0.1492], ["O", "16b", 0.0568, 0.3438, 0.0803], ["O", "16b", 0.0671, 0.1776, 0.3054], ["O", "16b", 0.1372, 0.2183, 0.6645]]}}, "measured": ["Measured at an unlisted temperature: a = 9.479 Å and c = 10.290 Å (Muradyan et al., Kristallografiya 34, 1400, 1989; COD 1511473). The relaxed volume is 12.8% larger. In the measured cell, the relaxed fractional coordinates put every atom within 0.39 Å of its measured place."], "notes_on_the_results": {"notes": ["Relaxed Li₂B₄O₇: space group I4_1cd, 52 atoms in the primitive cell, 10.03 Å³ per atom, 2.15 g/cm³", "Neighbours: Li has 4 O at 1.99 to 2.18 Å [LiO₄, with angles of 68 to 141°]. B1 has 4 O at 1.44 to 1.56 Å. B2 has 3 O (1 at 1.37 and 2 at 1.39 Å). O1 has 2 B at 1.44 Å (110° apart). O2 has 2 B at 1.39 and 1.56 Å (119° apart) and 2 Li at 2.04 and 2.18 Å. O3 and O4 have 2 B at 1.37 to 1.51 Å (116 to 131° apart) and 1 Li at 1.99 to 2.02 Å. The shortest Li–Li distance is 3.10 Å.", "DFT ends in this structure from a learned potential's guess, which lay near the starting structure.", "Formation energy: −2.304 eV per atom, from bcc Li (space group Im-3m), α-rhombohedral B (space group R-3m) and O₂ molecules.", "Magnetism: no moments survive from a start with parallel spins.", "Band gap (revPBE): 5.69 eV, indirect, from the zone-boundary point k = (0, 0, 1) to Γ. The least direct gap is 5.72 eV, at Γ. Here k is in the reciprocal axes of the conventional cell."]}, "run_times": {"this_calculation": ["The learned potential PET-MAD, first guess at the structure, which DFT may not use (52 atoms): 11 s on 4 vCPUs (Intel Xeon).", "revPBE single point, 2 runs (52 atoms): 29 s (72 k-points) and 73 s (3×3×3 k-mesh, spin-polarised) on 4 vCPUs (Intel Xeon).", "revPBE relaxation, 2 runs (52 atoms): 11 s (16 k-points, 2 steps) and 94 s (3×3×3 k-mesh, 13 steps) on 16 vCPUs (Intel Xeon).", "revPBE single point with band energies, 2 runs (52 atoms, 16 k-points): 20 s (bands at 12 k-points) and 46 s (bands at 37 k-points) on 16 vCPUs (Intel Xeon).", "Together these used 53 vCPU-minutes."]}}